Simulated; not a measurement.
{"formula": "MgAl2Se2S2", "space_group": "R-3m", "property": "lattice thermal conductivity", "of": {"temperature_K": 300}, "method": {"name": "the phonons' Boltzmann equation with three-phonon, four-phonon and isotope scattering, and wave-like tunnelling between branches, on forces from r²SCAN+rVV10", "program": "The DFT code, phono3py 4.13 and FourPhonon 1.3, with our own scripts for the force constants", "known_error": "In our test of r²SCAN+rVV10 near 300 K on 14 crystals of layers or chains, and none of molecules, it was typically a factor of 1.4 from the measured value, and mostly too high."}, "notes": ["The conductivity is a mean over directions, for the perfect lattice as it is at 0 K, whether or not that survives to this temperature.", "The force constants were fitted to the forces in 114 randomly displaced supercells, with Born charges found by perturbation theory with r²SCAN.", "Across weak bonds the value is the least sure: in three layered crystals, other random supercells moved it by 11 to 24%, and the ratio of the best direction to the worst by up to 37%.", "The strongest bonds set the cubic forces' share, which says little of a loosely held atom.", "The carriers' medians are weighted by the heat that each mode carries, and that of the free path needn't be the product of the other two. These medians follow whichever modes still carry the heat, so more scattering can raise them.", "The carriers' speed along a direction is only its part that way, and the figures that name no direction are of the mean.", "Branches are counted from the lowest at each wavevector.", "The phonons' mesh has 1,521 wavevectors, and a listed mode's share of the heat is that of all its equivalent wavevectors together. The modes nearest Γ also stand for the longer waves that the mesh misses, so their shares, and those of the lowest frequencies, depend on the mesh.", "Tunnelling between branches is in the conductivity, and is left out of the shares of the heat and of the medians.", "The grains' walls are taken to scatter every phonon. The values by axis within one grain include tunnelling.", "The crystal is taken as perfectly ordered, and any mixing of its elements on one kind of site, as in a solid solution, would usually lower the conductivity, and greatly if their masses differ widely.", "Wavevectors q are in the reciprocal axes of the conventional cell.", "The remaining notes are on the crystal's structure and ground state.", "The gap in r²SCAN+rVV10 is typically 20 to 30% too narrow, by our tests."], "caution": "Some of these results are doubtful; see the notes after them.", "structure": {"cell": {"a": 3.799, "c": 37.658}, "sites": [["Mg", "3a", 0, 0, 0], ["Al", "6c", 0, 0, 0.2403], ["Se", "6c", 0, 0, 0.1218], ["S", "6c", 0, 0, 0.2977]], "relaxed_in": "r²SCAN+rVV10", "starting_structure": "a calculated one, made by putting other elements into a structure from the Materials Project or the Crystallography Open Database and relaxing it with the learned potential PET-OMat"}, "values": {"conductivity_W_per_m_K": 16, "conductivity_by_axis_W_per_m_K": {"a": 22, "b": 22, "c": 2.2}, "isotopically_pure_conductivity_W_per_m_K": 17, "conductivity_in_100_nm_grains_W_per_m_K": 8.6, "conductivity_by_axis_within_one_100_nm_grain_W_per_m_K": {"a": 12, "b": 12, "c": 0.93}, "frequency_below_which_heat_is_carried_in_100_nm_grains_cm-1": {"50%": 91, "90%": 142}, "percent_of_heat_by_the_lowest_three_branches_in_100_nm_grains": 47, "lattice_thermal_diffusivity_mm2_per_s": 9.5, "isochoric_heat_capacity_MJ_per_m3_K": 1.63, "heat_carriers": {"median_free_path_nm": 62, "median_speed_km_per_s": 2.7, "median_lifetime_ps": 20, "percent_of_heat_capacity_that_carries_half_the_heat": 2.9}, "heat_carriers_along_the_best_direction": {"median_speed_km_per_s": 2.3, "median_lifetime_ps": 19, "percent_of_heat_capacity_that_carries_half_the_heat": 2.0}, "heat_carriers_along_the_worst_direction": {"median_speed_km_per_s": 1.7, "median_lifetime_ps": 69, "percent_of_heat_capacity_that_carries_half_the_heat": 0.1}, "frequency_below_which_heat_is_carried_cm-1": {"50%": 73, "90%": 127}, "percent_of_heat_by_frequency_cm-1": {"0 to 40": 16, "40 to 60": 22, "60 to 80": 17, "80 to 100": 19, "100 to 120": 12, "120 to 140": 7, "140 to 160": 3, "over 160": 4}, "percent_of_heat_by_branch": {"1": 15, "2": 21, "3": 23, "4": 14, "5": 7, "6": 6, "7 to 21": 14}, "modes_that_carry_the_most_heat": [{"branch": 3, "at": "q = (1/13, 0, 0)", "equivalent_wavevectors": 6, "frequency_cm-1": 45, "speed_km_per_s": 5.4, "lifetime_ps": 67, "percent_of_heat": 3.0}, {"branch": 3, "at": "q = (0, 1/13, 1/3)", "equivalent_wavevectors": 6, "frequency_cm-1": 45, "speed_km_per_s": 5.3, "lifetime_ps": 65, "percent_of_heat": 2.5}, {"branch": 3, "at": "q = (1/13, 0, 1/3)", "equivalent_wavevectors": 6, "frequency_cm-1": 45, "speed_km_per_s": 5.4, "lifetime_ps": 58, "percent_of_heat": 2.2}, {"branch": 2, "at": "q = (1/13, 0, 0)", "equivalent_wavevectors": 6, "frequency_cm-1": 26, "speed_km_per_s": 3.1, "lifetime_ps": 120, "percent_of_heat": 1.8}, {"branch": 3, "at": "q = (0, 1/13, 2/3)", "equivalent_wavevectors": 6, "frequency_cm-1": 46, "speed_km_per_s": 5.0, "lifetime_ps": 54, "percent_of_heat": 1.5}, {"branch": 2, "at": "q = (1/13, 0, 1/3)", "equivalent_wavevectors": 6, "frequency_cm-1": 27, "speed_km_per_s": 3.1, "lifetime_ps": 100, "percent_of_heat": 1.4}, {"branch": 2, "at": "q = (0, 1/13, 1/3)", "equivalent_wavevectors": 6, "frequency_cm-1": 25, "speed_km_per_s": 3.1, "lifetime_ps": 110, "percent_of_heat": 1.4}, {"branch": 3, "at": "q = (1/13, 0, 2/3)", "equivalent_wavevectors": 6, "frequency_cm-1": 45, "speed_km_per_s": 5.2, "lifetime_ps": 47, "percent_of_heat": 1.3}], "heat_capacity_weighted_anharmonic_linewidth_percent_of_frequency": 0.98, "cubic_forces_at_classical_thermal_displacements_percent_of_harmonic": 17, "four_phonon_percent_of_heat_carrying_phonons_scattering": 7, "tunnelling_percent_of_conductivity": 1}, "ground_state": {"method": "r²SCAN+rVV10", "program": "dft", "energy_above_hull_meV_per_atom": 2, "magnetic_order": "none"}, "notes_on_the_results": {"notes": ["The conductivity would be 9% higher without four-phonon scattering, and 9% lower in the relaxation-time approximation.", "Our own correction for the longest sound waves, which phono3py's mesh samples poorly, gives 8% of the conductivity.", "By the fitted force constants, the lowest optical mode at Γ is 43 cm⁻¹, moving the atoms mostly perpendicular to c, with 75% of its kinetic energy on Se and 25% on Al; and the lowest mode of the waves that double the cell, at q = (0, 0, 3/2), is 18 cm⁻¹, moving the atoms mostly perpendicular to c, with 49% of its kinetic energy on Se, 24% on S and 17% on Al. Under 40 cm⁻¹ the fit can be off by tens of cm⁻¹, and can hide a weak instability. A mode can be low because its atoms are heavy, so these shares needn't show which atom is held most loosely.", "A separate calculation of its harmonic spectrum, by frozen waves, found no imaginary mode at its own wavevectors."]}, "run_times": {"this_property": ["Drawing of randomly displaced supercells: 1 s on 4 vCPUs (AMD EPYC).", "r²SCAN+rVV10 single point, 104 runs: from 6 s (21 atoms, 20 k-points) to 18 s (35 atoms, 24 k-points) on 16 vCPUs (AMD EPYC), summing to 17 min.", "r²SCAN+rVV10 single point, 14 runs (21 atoms, 18 k-points): 15 to 24 s each on 4 vCPUs (AMD EPYC), summing to 4.2 min.", "r²SCAN DFPT permittivity and Born charges with their ground state (7 atoms, 98 k-points, further k-points of its own for the field's response): 33 s on 4 vCPUs (AMD EPYC).", "phono3py and FourPhonon, phonon Boltzmann transport with three-phonon scattering and randomly sampled four-phonon processes, after a fit of force constants to given forces (7 atoms, 1,521 three-phonon q-points): 5.2 min on 16 vCPUs (AMD EPYC).", "Together these used 6.3 vCPU-hours."]}}